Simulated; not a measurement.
{"formula": "CaCuAl2", "space_group": "Cmcm", "property": "electric field gradients and quadrupole couplings", "method": {"name": "r²SCAN", "program": "dft", "known_error": "In our tests on 74 crystals, 83 quadrupole couplings of various elements lay typically 10% from the measured ones, and within 25% four times in five, though small ones can be far off."}, "notes": ["The gradients are for atoms at rest. Vzz is the tensor's principal value of largest size. A coupling is the size of eQVzz/h, for the isotope's tabulated quadrupole moment Q (Stone, IAEA, INDC(NDS)-0833, 2021)."], "caution": "Some of these results are doubtful; see the notes after them.", "values": {"sites": {"Ca": {"Vzz_1e21_V_per_m2": -2.48, "asymmetry": 0.95, "isotope": "43Ca", "quadrupole_coupling_size_MHz": 2.44, "highest_NQR_line_MHz": 0.473}, "Cu": {"Vzz_1e21_V_per_m2": -1.45, "asymmetry": 0.53, "Vzz_axis": "along a", "isotope": "63Cu", "quadrupole_coupling_size_MHz": 7.69, "highest_NQR_line_MHz": 4.02}, "Al": {"Vzz_1e21_V_per_m2": 2.04, "asymmetry": 0.37, "isotope": "27Al", "quadrupole_coupling_size_MHz": 7.24, "highest_NQR_line_MHz": 2.12}}}, "structure": {"cell": {"a": 4.086, "b": 10.623, "c": 7.079}, "sites": [["Ca", "4c", 0, 0.0541, 0.25], ["Cu", "4c", 0, 0.7771, 0.25], ["Al", "8f", 0, 0.3345, 0.059]], "relaxed_in": "r²SCAN", "starting_structure": "a calculated one from the Alexandria database"}, "ground_state": {"method": "r²SCAN", "program": "dft", "energy_above_hull_meV_per_atom": 0, "magnetic_order": "none"}, "notes_on_the_results": {"notes": ["By Löwdin's projections, Cu's d orbitals hold 9.69 electrons, and dxy + dx²−y² − (dxz + dyz)/2 − dz² is +0.01, with z along the axis of Vzz. These counts move charge from anions to cations, so they compare only between sites with like neighbours, and to about 0.03 electron. A positive imbalance makes Vzz more positive, but uneven p orbitals, which aren't counted, often outweigh it.", "At Ca and Al, a coarser mesh of k-points may change the gradient by up to a quarter, or by 0.04 × 10²¹ V/m² where it is small.", "Where the asymmetry is near 1, Vzz's sign and axis say little."]}, "run_times": {"this_property": ["r²SCAN single point with electric field gradients, 2 runs (8 atoms): 9 s (1,344 k-points) and 17 s (2,700 k-points) on 16 vCPUs (AMD EPYC).", "r²SCAN single point (8 atoms, 576 k-points): 20 s on 4 vCPUs (AMD EPYC).", "Together these used 8.3 vCPU-minutes."]}}